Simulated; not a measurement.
{"formula": "BaMn2O(PO4)2", "space_group": "C2", "property": "Bader charges", "method": {"name": "r²SCAN+U (U = 1.7 eV on Mn), with Bader's analysis of the density", "program": "our DFT code", "known_error": "In our tests on over 100 crystals, our DFT code's and VASP's mean charges of an element differed by 0.01 e in the median, and by about 0.3 e at most, in perchlorates, where our DFT code's match a calculation with all the electrons."}, "notes": ["Sites are numbered by element in the order of the structure's list, and are given only where an element's atoms differ by 0.05 e or more.", "A Bader charge is not an oxidation state: in a salt it's usually smaller, and in an alloy it also counts how the atoms share the space.", "Our own script averages the atoms' charges, and gives any maximum of the density on a bond between two like atoms of a non-metal or metalloid to those atoms.", "The remaining notes are on the crystal's structure and ground state.", "In our tests on oxides, the gap in r²SCAN with a U missed measured ones by 0.5 eV on average, and was about as often too wide as too narrow.", "r²SCAN+U can choose the wrong magnetic order, or give one to a crystal that really has none."], "caution": "The crystal's structure or ground state is in some doubt; see the notes after the results.", "structure": {"cell": {"a": 8.943, "b": 4.941, "c": 8.475, "beta": 94.86}, "sites": [["Ba", "2a", 0, 0, 0], ["Mn", "4c", 0.1455, 0.4988, 0.6188], ["P", "4c", 0.166, 0.482, 0.2549], ["O", "2b", 0, 0.6784, 0.5], ["O", "4c", 0.006, 0.4436, 0.7854], ["O", "4c", 0.2125, 0.3467, 0.4187], ["O", "4c", 0.2011, 0.7869, 0.2566], ["O", "4c", 0.2524, 0.8303, 0.8668]], "relaxed_in": "r²SCAN+U (U = 1.7 eV on Mn)", "starting_structure": "a calculated one from the Materials Project"}, "values": {"mean_charges_e": {"Ba": 1.72, "Mn": 1.86, "P": 3.86, "O": -1.46}, "charges_of_unlike_sites_e": {"O1": -1.03, "O2": -1.5, "O3": -1.49, "O4": -1.52, "O5": -1.56}, "mean_basin_volumes_Å3": {"Ba": 24.8, "Mn": 9.5, "P": 2.8, "O": 15.2}}, "ground_state": {"method": "r²SCAN+U", "program": "our DFT code", "energy_above_hull_meV_per_atom": 30, "magnetic_order": "ferromagnetic", "kind_of_order_is_decided_in_this_method": false}, "notes_on_the_results": {"notes": ["The remaining notes are on the crystal's structure and ground state.", "The magnetic order is undecided, since the lowest states are too close to rank with confidence."]}, "run_times": {"this_property": ["Our DFT code, r²SCAN+U single point with Bader charges (14 atoms, 256 k-points, spin-polarised): 38 s on 16 vCPUs (AMD EPYC)."]}}